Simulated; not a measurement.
{"formula": "ZnTe", "space_group": "F-43m", "property": "a dopant's or impurity's charge states, levels and formation energy", "of": {"defect": "La on Zn's site"}, "series": ["Guests on Zn's site in ZnTe (F-43m)", "La on Zn's site in different crystals"], "results": {"r²SCAN+rVV10": {"method": {"name": "r²SCAN+rVV10 supercell at one k-point, searched from several starting structures in PBEsol, corrected for its size, and set against HSE06's band edges, with the energies of the states that are stable or nearly so from a larger supercell of 128 atoms", "program": "VASP 6.6.1 for the supercells and the alignment of the band edges, and our DFT code for the host's permittivities, gap in HSE06 and competing phases, with our own scripts for the search, the relaxations and the size correction", "known_error": "As it's run here, 16 levels of single donors were 0.12 eV from measured ones on average, or 39% of their mean depth. It gave no value for 4 more, which may be the harder ones. The tests of the method as it's run here weren't blind: the calculation, and our rules for which values count, were refined after results on those cases had been seen, though nothing was fitted to them. With earlier builds and no larger supercell, a blind test missed our pass mark on 20 donors, whose depths were 0.15 eV from measured ones on average (75% of the mean depth). Formation energies were checked only for 8 interstitial 3d metals in Si, and were 0.43 eV (16%) from measured ones on average, and mostly too low.", "formation_energies": "They are VASP's, all lowered by 0.01 eV, which is our DFT code's difference from it on single points at a charge of +1, each with its own elements. That is because VASP's PAW files here are lighter."}, "values": {"host_band_gap_in_HSE06_eV": 2.32, "stable_charges": [1, 0], "further_charges_may_be_stable": true, "transition_levels": [{"charges": "+1/0", "above_valence_band_eV": null, "below_conduction_band_eV": null}], "formation_energy_with_fermi_level_at_valence_band_top_eV": {"+1": 0.98, "0": null}, "formation_energy_with_fermi_level_in_mid_gap_eV": 2.14, "growth_for_these_energies": {"favours_the_defect": "most", "chemical_potentials_from_elements_at_0_K_eV": {"La": -3.13, "Zn": -0.03}, "in_equilibrium_with": ["solid LaZn₁₃ from the Materials Project", "solid La₂Te₃ (structure by analogy)"]}, "unpaired_electrons": {"+1": 0, "0": 1}}, "bader_charges": {"method": "Bader's partition of r²SCAN+rVV10's density in our DFT code, on VASP's structures and spins, in units of e. They are usually much smaller than formal charges.", "by_the_cell's_charge": {"+1": {"guest": 1.67, "atom_that_it_replaces": 0.6, "nearest_neighbours": [{"element": "Zn", "count": 3, "mean_charge": 0.56, "in_the_perfect_crystal": 0.6}, {"element": "Te", "count": 5, "mean_charge": -0.7, "in_the_perfect_crystal": -0.6}]}, "−1": {"guest": 1.53, "atom_that_it_replaces": 0.6, "nearest_neighbours": [{"element": "Zn", "count": 3, "mean_charge": 0.38, "in_the_perfect_crystal": 0.6}, {"element": "Te", "count": 4, "mean_charge": -0.73, "in_the_perfect_crystal": -0.6}]}}}, "second_code": {"method": "Our DFT code repeated the stable states in r²SCAN+rVV10 as single points on VASP's structures and spins, with its own PAW files and its own energies of the elements. It then searched each for a lower electronic state, with the spin free and the atoms held. The structures, the band edges, any change in a larger supercell and any hydrogen-like estimate are taken from the first calculation, so those aren't checked. For a localised carrier only the closed shell at its structure was repeated, since its energy is taken from that.", "formation_energy_from_the_elements_in_mid_gap": {"VASP_eV": -0.95, "dft_eV": -0.96, "difference_as_percent": -1.2}, "search_by_charge": {"+1": "It found no state more than 0.05 eV lower.", "−1": "It found no state more than 0.05 eV lower."}}}, "HSE06": {"method": {"name": "HSE06 supercell at one k-point, with the atoms relaxed from where r²SCAN+rVV10 left them after a search in PBEsol, and corrected for its size, with r²SCAN+rVV10's changes of energy in a larger supercell of 128 atoms", "program": "Our DFT code, after the semilocal runs in VASP 6.6.1, with our own scripts for the search, the relaxations and the size correction", "known_error": "As it's run here, 19 levels of single donors were 0.10 eV from measured ones on average, or 32% of their mean depth. It gave no value for 1 more, which may be the harder ones. The tests of the method as it's run here weren't blind: the calculation, and our rules for which values count, were refined after results on those cases had been seen, though nothing was fitted to them. With an earlier build of VASP, no larger supercell and the atoms held, a blind test missed our pass mark on 20 donors, whose depths were 0.13 eV from measured ones on average (59% of the mean depth)."}, "values": {"host_band_gap_eV": 2.32, "stable_charges": null, "transition_levels": [{"charges": "+1/0", "above_valence_band_eV": null, "below_conduction_band_eV": null}, {"charges": "0/-1", "above_valence_band_eV": null, "below_conduction_band_eV": null}]}}, "DD-RSH-CAM": {"method": {"name": "DD-RSH-CAM supercell at one k-point, with the atoms relaxed from where r²SCAN+rVV10 left them after a search in PBEsol, and corrected for its size, with r²SCAN+rVV10's changes of energy in a larger supercell of 128 atoms", "program": "Our DFT code, after the semilocal runs in VASP 6.6.1, with our own scripts for the search, the relaxations and the size correction", "known_error": "As it's run here, 20 levels of single donors were 0.15 eV from measured ones on average, or 50% of their mean depth, and mostly too deep. The tests of the method as it's run here weren't blind: the calculation, and our rules for which values count, were refined after results on those cases had been seen, though nothing was fitted to them. With an earlier build of VASP, no larger supercell and the atoms held, a blind test missed our pass mark on 17 donors, whose depths were 0.19 eV from measured ones on average (79% of the mean depth)."}, "values": {"host_band_gap_eV": 2.81, "stable_charges": null, "transition_levels": [{"charges": "+1/0", "above_valence_band_eV": null, "below_conduction_band_eV": null}, {"charges": "0/-1", "above_valence_band_eV": null, "below_conduction_band_eV": null}]}}}, "formation_energy_from_the_elements_in_mid_gap": {"about": "The guest comes from its element at 0 K, and any atom that it replaces returns to its own, so no compound limits their chemical potentials. The Fermi level is in the middle of HSE06's gap, and each method has its own lowest charge there. The elements have r²SCAN's structures and magnetic orders in each method, but for weak moments and moves worth under 0.05 eV, and any change that r²SCAN found in a larger supercell is added in each. Unless it's noted otherwise, the r²SCAN and rev-vdW-DF2 values are VASP's, shifted by our DFT code's difference from it on single points in r²SCAN. The HSE06 value comes from the same code and supercells as its levels, with no dispersion forces. The rev-vdW-DF2 value comes from single points in VASP on r²SCAN's structures and spins, at each charge within 0.5 eV of the lowest in r²SCAN. HSE06's and rev-vdW-DF2's formation energies haven't been checked against measurements.", "r²SCAN+rVV10": {"program": "VASP, shifted towards our DFT code", "charge": 1, "energy_eV": -0.96}, "HSE06": {"no_value": "It isn't settled in this method."}, "rev-vdW-DF2": {"program": "VASP, shifted towards our DFT code", "charge": 1, "energy_eV": -0.69}, "agreement": {"on_the_sign": "they agree", "spread_eV": 0.27, "spread_as_percent_of_the_mean_size": 33}}, "explaining_quantities": {"about": "These are for the first supercell, and the charges that came out stable, except those whose energy is only an estimate. Each functional relaxes from the last one's structure, and stops once it's predicted to gain under 8 meV more (16 in r²SCAN, after its first step), so distances may be a few hundredths of an Å off its own minimum, or still the last one's. One k-point can split bonds that should be equal, by as much as 6% for a soft centre in a narrow gap, and so a splitting of that size doesn't show a real distortion. A guest's move off its site may be false too. Orbitals are Kohn–Sham ones at the supercell's one k-point, which misses the band edges, and count from that functional's own valence-band top with no correction for the cell's charge, so they aren't transition levels. The nearest atoms needn't all be bonded.", "host_band_edges_on_r²SCAN+rVV10's_structure_with_the_mean_potentials_aligned": {"r²SCAN+rVV10": {"valence_band_top_eV": 0.0, "conduction_band_bottom_eV": 1.84}, "HSE06": {"valence_band_top_eV": -0.28, "conduction_band_bottom_eV": 2.05}}, "host_static_permittivity_in_r²SCAN_principal_values": [10.3, 10.3, 10.3], "r²SCAN+rVV10": {"moments_and_shares": "within VASP's atomic spheres", "nearest_atoms_of_the_replaced_atom_Å": {"Te": [2.63, 2.63, 2.64, 2.64]}, "by_charge": {"+1": {"nearest_atoms_Å": {"Te": [3.0, 3.01, 3.02, 3.61, 3.65, 3.69, 3.7], "Zn": [3.39, 3.4, 3.43]}, "guest_off_its_site_Å": 1.56, "largest_move_of_a_host_atom_Å": 0.58, "the_cell's_moment_μB": 0, "highest_filled_orbital": {"eV": -0.1, "percent_on_the_guest": 3}, "lowest_empty_orbital": {"eV": 2.18, "percent_on_the_guest": 56}}, "0": {"is_settled": false, "nearest_atoms_Å": {"Zn": [2.93, 3.26, 3.26], "Te": [3.03, 3.06, 3.07, 3.39, 3.39, 3.46]}, "guest_off_its_site_Å": 2.04, "largest_move_of_a_host_atom_Å": 0.54, "percent_of_the_trapped_carrier_on_the_guest": 40}, "-1": {"is_settled": false, "nearest_atoms_Å": {"Zn": [2.94, 3.51, 3.55], "Te": [3.0, 3.03, 3.08, 3.45]}, "guest_off_its_site_Å": 1.21, "largest_move_of_a_host_atom_Å": 1.99, "the_cell's_moment_μB": 0, "highest_filled_orbital": {"eV": 1.08, "percent_on_the_guest": 18}, "lowest_empty_orbital": {"eV": 2.41, "percent_on_the_guest": 20}}}}, "HSE06": {"moments_and_shares": "Hirshfeld's and Voronoi's, in our DFT code", "nearest_atoms_of_the_replaced_atom_Å": {"Te": [2.63, 2.63, 2.64, 2.64]}, "by_charge": {"+1": {"is_settled": false, "nearest_atoms_Å": {"Te": [2.99, 3.0, 3.0, 3.56, 3.63, 3.68, 3.69], "Zn": [3.4, 3.4, 3.44]}, "guest_off_its_site_Å": 1.55, "largest_move_of_a_host_atom_Å": 0.61, "the_cell's_moment_μB": 0, "highest_filled_orbital": {"eV": -0.14, "percent_on_the_guest": 2}, "lowest_empty_orbital": {"eV": 2.71, "percent_on_the_guest": 35}}, "0": {"is_settled": false, "nearest_atoms_Å": {"Zn": [2.97, 3.25, 3.25], "Te": [3.03, 3.05, 3.05, 3.37, 3.37, 3.43]}, "guest_off_its_site_Å": 2.04, "largest_move_of_a_host_atom_Å": 0.56, "the_cell's_moment_μB": 1, "moment_on_the_guest_μB": 0.36, "lowest_empty_orbital": {"eV": 2.74, "percent_on_the_guest": 22}}, "-1": {"is_settled": false, "nearest_atoms_Å": {"Zn": [2.94, 3.51, 3.57], "Te": [2.99, 3.02, 3.07, 3.42]}, "guest_off_its_site_Å": 1.2, "largest_move_of_a_host_atom_Å": 1.96, "the_cell's_moment_μB": 0, "highest_filled_orbital": {"eV": 1.24, "percent_on_the_guest": 14}, "lowest_empty_orbital": {"eV": 2.92, "percent_on_the_guest": 15}}}}, "DD-RSH-CAM": {"moments_and_shares": "Hirshfeld's and Voronoi's, in our DFT code", "nearest_atoms_of_the_replaced_atom_Å": {"Te": [2.63, 2.63, 2.64, 2.64]}, "by_charge": {"+1": {"is_settled": false, "nearest_atoms_Å": {"Te": [2.97, 2.98, 2.99, 3.44, 3.63, 3.68, 3.69], "Zn": [3.43, 3.44, 3.48]}, "guest_off_its_site_Å": 1.52, "largest_move_of_a_host_atom_Å": 0.71, "the_cell's_moment_μB": 0, "highest_filled_orbital": {"eV": -0.13, "percent_on_the_guest": 2}, "lowest_empty_orbital": {"eV": 3.0, "percent_on_the_guest": 37}}, "0": {"is_settled": false, "nearest_atoms_Å": {"Zn": [3.01, 3.29, 3.29], "Te": [3.01, 3.01, 3.02, 3.41, 3.41, 3.45]}, "guest_off_its_site_Å": 1.97, "largest_move_of_a_host_atom_Å": 0.69, "the_cell's_moment_μB": 1, "moment_on_the_guest_μB": 0.38, "highest_filled_orbital": {"eV": 1.94, "percent_on_the_guest": 33}, "lowest_empty_orbital": {"eV": 3.04, "percent_on_the_guest": 32}}, "-1": {"is_settled": false, "nearest_atoms_Å": {"Zn": [2.96, 3.51, 3.57, 3.67], "Te": [2.99, 3.01, 3.05, 3.37]}, "guest_off_its_site_Å": 1.25, "largest_move_of_a_host_atom_Å": 1.94, "the_cell's_moment_μB": 0, "highest_filled_orbital": {"eV": 1.46, "percent_on_the_guest": 15}, "lowest_empty_orbital": {"eV": 3.25, "percent_on_the_guest": 22}}}}}, "structure": {"host": {"relaxed_in": "r²SCAN+rVV10", "relaxed_by": "our DFT code", "cell": {"a": 6.081}, "sites": [["Zn", "4a", 0, 0, 0], ["Te", "4c", 0.25, 0.25, 0.25]], "starting_structure": "a measured one from the Crystallography Open Database"}, "defect_in_r²SCAN+rVV10": {"supercell_vectors_Å": [[9.122, 0.0, -9.122], [0.0, 9.122, -9.122], [9.122, 9.122, 0.0]], "the_16_nearest_atoms_from_the_guest_by_charge_Å": {"+1": [["Te", 2.75, -0.81, -0.86], ["Te", -0.84, 2.76, -0.84], ["Te", -0.88, -0.81, 2.77], ["Zn", 1.05, -2.25, -2.31], ["Zn", -2.32, -2.25, 1.05], ["Zn", -2.3, 1.09, -2.29], ["Te", 2.06, 2.12, 2.07], ["Te", -0.58, -3.55, -0.58], ["Te", -0.59, -0.55, -3.6], ["Te", -3.61, -0.55, -0.58], ["Zn", 4.05, -2.19, 0.95], ["Zn", 0.95, -2.2, 4.06], ["Zn", 4.05, 1.01, -2.25], ["Zn", 0.95, 4.09, -2.23], ["Zn", -2.26, 1.01, 4.06], ["Zn", -2.24, 4.09, 0.96]], "0, not settled": [["Zn", -1.87, 1.26, -1.87], ["Te", -0.37, 2.98, -0.37], ["Te", 2.96, -0.61, -0.46], ["Te", -0.47, -0.61, 2.97], ["Zn", -2.01, -2.12, 1.42], ["Zn", 1.43, -2.12, -2.01], ["Te", -0.17, -0.47, -3.35], ["Te", -3.36, -0.47, -0.18], ["Te", -0.27, -3.44, -0.27], ["Te", 2.44, 2.26, 2.44], ["Zn", -1.88, 4.25, 1.3], ["Zn", 1.3, 4.25, -1.88], ["Zn", 4.35, 1.09, -1.88], ["Zn", -1.88, 1.1, 4.35], ["Zn", 1.26, -2.0, 4.34], ["Zn", 4.34, -2.0, 1.26]], "-1, not settled": [["Zn", -1.62, 2.23, 1.03], ["Te", 1.32, 2.51, 0.98], ["Te", -2.58, -1.26, 0.95], ["Te", 0.95, -1.15, -2.69], ["Te", -1.87, 1.86, -2.23], ["Zn", 2.65, 0.65, 2.2], ["Zn", -0.76, -2.62, 2.27], ["Zn", 2.44, -2.56, -1.04], ["Te", 0.85, -0.92, 3.57], ["Te", 3.91, -1.04, 0.58], ["Te", 0.82, -3.96, 0.58], ["Zn", 2.53, 3.59, -1.0], ["Zn", -3.87, 0.54, 2.4], ["Zn", -3.78, -2.57, -0.94], ["Zn", 2.42, 0.54, -4.02], ["Te", -2.23, 2.05, 3.74]]}}}, "notes": {"on all the methods": ["Charges from +1 to −3 were calculated, in a supercell of 54 atoms whose images lie 12.9 Å apart. There, at one mean-value k-point, away from Γ, VASP relaxed 73 defect structures with PBEsol, and then, with r²SCAN+rVV10, the best at each charge that the defect held. A relaxation stops, often at its first step in the second functional, once it is predicted to gain under 4 meV more in the first or 8 meV in the second (16 after its first step), and that gain is counted. One that runs out of steps may have up to 50 meV left. The size correction (after Kumagai and Oba) uses a static permittivity of 10.3. Of the structures in PBEsol, 36 began from random distortions, at charges of +1, 0 and −1. Where PBEsol left other forms near the best there, the lowest few were relaxed in r²SCAN+rVV10 too. Last, 14 in PBEsol began from the best structure of a nearby charge. That stage found no clearly lower state that is counted. Since the first supercell's size can decide between close structures, one more of them, at a charge of +1, was relaxed in r²SCAN+rVV10 in a larger one too. No clearly lower state came of that.", "Only the nearest neighbours are listed, so longer bonds may be left out.", "Every value leaves out spin–orbit coupling, which in r²SCAN+rVV10 narrows the host's gap by 0.27 eV (15%).", "The host was relaxed with its symmetry kept. On a coarser k-mesh that both codes took, VASP's gap with the supercell's PAW files differs from our DFT code's in HSE06 by −0.140 eV (−6.0%), and in DD-RSH-CAM by −0.109 eV (−3.9%). The conduction-band bottom is set by our DFT code's gap, so depths below it from VASP's cells would change by as much against VASP's own.", "DD-RSH-CAM's share of exact exchange comes from the electronic permittivity in r²SCAN, and wasn't made self-consistent. Fitted to the screening in the random-phase approximation on r²SCAN's bands, its inverse range is 1.19 Å⁻¹.", "The search can still miss a lower structure. In 91 settled defects of a random sample, twelve further random starting structures at each charge that they held lowered the least energy at some Fermi level by over 0.1 eV in 11, in r²SCAN's first supercell. The median of those falls was 0.4 eV (17% of the gap), and the largest 1.9 eV. Counting unstable charges too, 27 of 424 states fell by over 0.1 eV. This record's values include no such further random structures.", "To scale any error here, 0.1 eV is 4.3% of this crystal's gap in HSE06. The tests and other runs of ours that the methods' notes cite mostly used earlier builds of the programs."], "on r²SCAN+rVV10": ["Aligned by the mean electrostatic potential, HSE06's valence-band top lies 0.28 eV below r²SCAN+rVV10's, and its conduction-band bottom 0.21 eV above r²SCAN+rVV10's, whose gap is 1.84 eV with the supercell's settings. Unless it is said below, a deep level stays put while those edges move, so its depth changes by that edge's shift.", "With r²SCAN+rVV10, VASP also relaxed the states that are stable or nearly so in a larger supercell, of 128 atoms whose images lie 17.2 Å apart, and corrected them likewise. That changed their energies by +0.10 eV at +1, +0.07 eV at 0, +0.10 eV at 0 with the electron trapped and −0.03 eV at −1. The results include those changes, while the structures and the relaxation that follows a capture are the first cell's. Any other charge takes the change of the nearest one that was repeated without a trapped carrier. Counting from the valence-band top, the first cell alone gave (+1/0) at 1.97 eV. Not all of that is settled.", "The charges' crossing (+1/−1) lies 2.13 eV above the valence-band top.", "At a charge of +1, it has 5 Te at 3.00 to 3.65 Å and 3 Zn at 3.39 to 3.43 Å, where Zn had 4 Te at 2.63 Å, and lies 1.6 Å off the site. At a charge of −1, it has 3 Zn at 2.94 to 3.55 Å and 4 Te at 3.00 to 3.45 Å, where Zn had 4 Te at 2.63 Å, and lies 1.2 Å off the site, and one Zn atom has moved 2.0 Å towards the defect's site. At a charge of 0 the defect has the localised electron. 40% of its orbital is on one La, with 19% on one Zn and 23% in all on three Te nearby. The La's 7 bonds to Te, of 3.00 to 3.70 Å, change by between −0.31 and +0.52 Å. The La moves 0.51 Å relative to those neighbours.", "At a charge of −3 it or the atoms near it can rearrange, but the best such structure that was found misses being stable by 0.65 eV where it comes nearest: it has 3 Zn at 2.90 to 3.48 Å and 4 Te at 2.95 to 3.38 Å, where Zn had 4 Te at 2.63 Å, and lies 1.1 Å off the site, and 2 Zn atoms have moved 1.7 Å towards the defect's site.", "The following capture's numbers are only for information, and aren't settled, since the energy of one of its two charges isn't. At a charge of 0 the defect can capture a hole from the valence-band top, which frees 1.97 eV. The atoms then move, by 7.8 amu^½ Å in mass-weighted distance, and give 0.45 eV to phonons, so the emission peaks at 1.52 eV. Of that relaxation, 0.04 eV is the correction for the cell's size, mostly for the ions' polarisation beyond it. The motion and its forces are only those within the cell. By the forces that set off that motion, the phonons' mean energy is 15 meV, and so the Huang–Rhys factor is 30. That makes the band 0.19 eV wide at half its height in the cold, and 0.36 eV at 300 K. The two states' parabolas cross 1.3 eV up, which is the classical barrier to capture without light. Any error in HSE06's gap passes into these energies.", "At a charge of −3 at least one starting structure didn't settle, or moved atoms too far out for this cell, and is left out. Where La has a partly filled d or f shell, its levels are less sure, since r²SCAN misplaces such a shell.", "At a charge of 0 the electron settles on La, whose empty 4f levels r²SCAN puts too low, so that charge's energy and levels aren't settled. Whether a charge more negative than 0 is stable isn't known, since that turns on an energy that this method can't give.", "These numbers aren't settled, and are only for information. With the Fermi level at the valence-band top, the formation energy came out at 2.95 eV at a charge of 0, 5.24 eV at −1, 8.05 eV at −2 and 10.54 eV at −3. A localised carrier's energy is from an orbital of the distorted cell without it, and moves with its band edge from r²SCAN to HSE06. Counted from the valence-band top, the runs put the level (+1/0) at 1.97 eV and the level (0/−1) at 2.29 eV.", "The chemical potentials rest on energies at 0 K in r²SCAN+rVV10, by our DFT code, of the elements, the host and any competing phases, each relaxed within its symmetry and searched for lower magnetic states in small cells. Those phases were picked from lists of known and predicted crystals by earlier calculations and learned potentials' estimates, so one may have been missed. Unmeasured cells that seem to be only the host with a little of the guest weren't counted.", "The potentials depend on a compound of which our lists have no measured structure. If it isn't really so stable, the defect would usually cost less."], "on HSE06": ["Our DFT code then relaxed the perfect cell and seven of the defect's structures in HSE06, on the same lattice but without dispersion forces. The perfect cell's atoms hardly moved. The valence-band top is the perfect cell's highest level, moved by HSE06's step from its k-point to the true top, and the gap of 2.3 eV is HSE06's by our DFT code.", "The study in r²SCAN has these doubts. At a charge of 0 the electron settles on La, whose empty 4f levels r²SCAN puts too low, so that charge's energy and levels aren't settled. Whether a charge more negative than 0 is stable isn't known, since that turns on an energy that this method can't give. The hybrid started only from its structures, so a level beside a charge of 0 isn't settled here either.", "At each structure's end our DFT code searched for a lower electronic state, with the net spin free. The atoms were held in that search, so it can miss a state that is lower only once they have moved. For the states that count it found none more than 0.03 eV lower.", "With r²SCAN+rVV10, VASP also relaxed the states that are stable or nearly so in a larger supercell, of 128 atoms whose images lie 17.2 Å apart, and corrected them likewise. That changed their energies by +0.10 eV at +1, +0.10 eV at 0 and −0.03 eV at −1. HSE06 wasn't run in that cell, and its energies at those charges are given the same changes. Any other charge takes the change of the nearest one that was repeated without a trapped carrier. Where its own electron is spread and not trapped, that state takes the change of the one without it.", "As the Fermi level rises through the gap, the defect's charge seems to go from +1 to 0, then −1. (+1/0) isn't settled, and came out 2.12 eV above the valence-band top and 0.21 eV below the conduction-band bottom. (0/−1) isn't settled, and came out 2.27 eV above the valence-band top and 0.05 eV below the conduction-band bottom.", "Counting from the valence-band top, the study from r²SCAN+rVV10's energies, in the same gap, has (+1/0) at 1.97 eV; (0/−1) unsettled at 2.29 eV. That study's energy at a charge of 0 isn't plain r²SCAN's, whose self-interaction tends to spread a carrier. The trapped electron's energy is taken from its orbital, as calculated in the same structure without that carrier. Not all of that study's levels are settled.", "At a charge of +1, it has 5 Te at 2.99 to 3.63 Å and 3 Zn at 3.40 to 3.44 Å, where Zn had 4 Te at 2.63 Å, and lies 1.5 Å off the site. At a charge of 0, with one unpaired electron and 36% of the atoms' spin on one La, it has 3 Zn at 2.97 to 3.25 Å and 6 Te at 3.03 to 3.43 Å, where Zn had 4 Te at 2.63 Å (of which 1 Te is now 4.11 Å away), and lies 2.0 Å off the site. At a charge of −1, it has 3 Zn at 2.94 to 3.57 Å and 4 Te at 2.99 to 3.42 Å, where Zn had 4 Te at 2.63 Å, and lies 1.2 Å off the site, and one Zn atom has moved 2.0 Å towards the defect's site.", "The defect's own relaxation in HSE06 gained 0.01 eV at +1, 0.03 eV at 0, 0.02 eV at −1, 0.03 eV at −2 and 0.02 eV at −3. With self-interaction taken out, the study in r²SCAN traps an electron 0.35 eV from the conduction-band bottom, at a charge of 0. Methods can differ by half an eV or more on such a carrier, even on one structure.", "The following capture's numbers are only for information, and aren't settled, since its level isn't. At a charge of 0 the defect can capture a hole from the valence-band top, which frees 2.12 eV. The atoms then move, by 7.6 amu^½ Å in mass-weighted distance, and give 0.41 eV to phonons, so the emission peaks at 1.71 eV. Of that relaxation, 0.03 eV is the correction for the cell's size, mostly for the ions' polarisation beyond it. The motion and its forces are only those within the cell. By the forces that set off that motion, the phonons' mean energy is 15 meV, and so the Huang–Rhys factor is 28. That makes the band 0.18 eV wide at half its height in the cold, and 0.35 eV at 300 K. The two states' parabolas cross 1.8 eV up, which is the classical barrier to capture without light. Any error in HSE06's gap passes into these energies.", "At a charge of −3 at least one starting structure didn't settle, or moved atoms too far out for this cell, and is left out. Where La has a partly filled d or f shell, its levels are less sure, since its starting structures and spins come from semilocal functionals, and a hybrid too can misplace such a shell.", "At a charge of 0 it has moved so far that it is really an interstitial beside a vacancy."], "on DD-RSH-CAM": ["Our DFT code then relaxed the perfect cell and seven of the defect's structures in DD-RSH-CAM, on the same lattice but without dispersion forces. The perfect cell's atoms hardly moved. The valence-band top is the perfect cell's highest level, moved by DD-RSH-CAM's step from its k-point to the true top, and the gap of 2.8 eV is DD-RSH-CAM's by our DFT code. DD-RSH-CAM's share of exact exchange falls from 100% at short range to 13% at long range, which is the inverse of the crystal's electronic permittivity, and is half way between at 0.4 Å.", "The study in r²SCAN has these doubts. At a charge of 0 the electron settles on La, whose empty 4f levels r²SCAN puts too low, so that charge's energy and levels aren't settled. Whether a charge more negative than 0 is stable isn't known, since that turns on an energy that this method can't give. The hybrid started only from its structures, so a level beside a charge of 0 isn't settled here either.", "At each structure's end our DFT code searched for a lower electronic state, with the net spin free. The atoms were held in that search, so it can miss a state that is lower only once they have moved. For the states that count it found none more than 0.03 eV lower.", "With r²SCAN+rVV10, VASP also relaxed the states that are stable or nearly so in a larger supercell, of 128 atoms whose images lie 17.2 Å apart, and corrected them likewise. That changed their energies by +0.10 eV at +1, +0.10 eV at 0 and −0.03 eV at −1. DD-RSH-CAM wasn't run in that cell, and its energies at those charges are given the same changes. Any other charge takes the change of the nearest one that was repeated without a trapped carrier. Where its own electron is spread and not trapped, that state takes the change of the one without it.", "As the Fermi level rises through the gap, the defect's charge seems to go from +1 to 0, then −1. (+1/0) isn't settled, and came out 2.34 eV above the valence-band top and 0.46 eV below the conduction-band bottom. (0/−1) isn't settled, and came out 2.49 eV above the valence-band top and 0.32 eV below the conduction-band bottom.", "Counting from the valence-band top, the study from r²SCAN+rVV10's energies, in HSE06's gap of 2.3 eV, has (+1/0) at 1.97 eV; (0/−1) unsettled at 2.29 eV. That puts (+1/0) 0.35 eV below HSE06's conduction-band bottom. That study's energy at a charge of 0 isn't plain r²SCAN's, whose self-interaction tends to spread a carrier. The trapped electron's energy is taken from its orbital, as calculated in the same structure without that carrier. Not all of that study's levels are settled.", "At a charge of +1, it has 4 Te at 2.97 to 3.44 Å and 3 Zn at 3.43 to 3.48 Å, where Zn had 4 Te at 2.63 Å, and lies 1.5 Å off the site, and one Te atom has moved 0.7 Å towards the defect's site. At a charge of 0, with one unpaired electron and 38% of the atoms' spin on one La, it has 3 Zn at 3.01 to 3.29 Å and 6 Te at 3.01 to 3.45 Å, where Zn had 4 Te at 2.63 Å (of which 1 Te is now 3.91 Å away), and lies 2.0 Å off the site. At a charge of −1, it has 3 Zn at 2.96 to 3.57 Å and 4 Te at 2.99 to 3.37 Å, where Zn had 4 Te at 2.63 Å, and lies 1.2 Å off the site, and one Zn atom has moved 1.9 Å towards the defect's site.", "At a charge of −3 it can rearrange, but the best such structure that was found misses being stable by 0.56 eV where it comes nearest: it has 3 Zn at 2.92 to 3.49 Å and 4 Te at 2.94 to 3.33 Å, where Zn had 4 Te at 2.63 Å, and lies 1.1 Å off the site, and 2 Zn atoms have moved 1.6 Å towards the defect's site.", "The defect's own relaxation in DD-RSH-CAM gained 0.05 eV at +1, 0.09 eV at 0, 0.07 eV at −1, 0.08 eV at −2 and 0.07 eV at −3. With self-interaction taken out, the study in r²SCAN traps an electron 0.35 eV from the conduction-band bottom, at a charge of 0. Methods can differ by half an eV or more on such a carrier, even on one structure.", "The following capture's numbers are only for information, and aren't settled, since its level isn't. At a charge of 0 the defect can capture a hole from the valence-band top, which frees 2.34 eV. The atoms then move, by 7.1 amu^½ Å in mass-weighted distance, and give 0.40 eV to phonons, so the emission peaks at 1.94 eV. Of that relaxation, 0.04 eV is the correction for the cell's size, mostly for the ions' polarisation beyond it. The motion and its forces are only those within the cell. By the forces that set off that motion, the phonons' mean energy is 14 meV, and so the Huang–Rhys factor is 28. That makes the band 0.18 eV wide at half its height in the cold, and 0.34 eV at 300 K. The two states' parabolas cross 2.3 eV up, which is the classical barrier to capture without light. Any error in DD-RSH-CAM's gap passes into these energies.", "At a charge of −3 at least one starting structure didn't settle, or moved atoms too far out for this cell, and is left out. Where La has a partly filled d or f shell, its levels are less sure, since its starting structures and spins come from semilocal functionals, and a hybrid too can misplace such a shell.", "At a charge of 0 it has moved so far that it is really an interstitial beside a vacancy."]}, "run_times": ["HSE06 single point, with a search for lower states, in our DFT code, 2 runs (54 atoms): 217 to 269 s each on 8 vCPUs (AMD EPYC, Intel Xeon).", "HSE06 relaxation, with a search for lower states, in our DFT code, 8 runs (54 atoms): 138 to 2,106 s each on 8 vCPUs (AMD EPYC, Intel Xeon).", "HSE06 band edges of the host in our DFT code (2 atoms): 6 s on 16 vCPUs (AMD EPYC).", "DD-RSH-CAM single point, with a search for lower states, in our DFT code, 2 runs (54 atoms): 138 to 371 s each on 8 vCPUs (AMD EPYC, Intel Xeon).", "DD-RSH-CAM relaxation, with a search for lower states, in our DFT code, 8 runs (54 atoms): 108 to 2,159 s each on 8 vCPUs (AMD EPYC, Intel Xeon).", "DD-RSH-CAM band edges of the host in our DFT code (2 atoms): 7 s on 16 vCPUs (AMD EPYC).", "HSE06 single point of a reference in our DFT code, 2 runs (2 to 4 atoms): 15 to 62 s each on 8 vCPUs (AMD EPYC).", "r²SCAN+rVV10 single point, with a search for lower states, in our DFT code, 4 runs (54 atoms): 56 to 136 s each on 8 vCPUs (AMD EPYC, Intel Xeon).", "r²SCAN+rVV10 single point of a reference in our DFT code, 2 runs (2 to 4 atoms): 5 to 6 s each on 8 vCPUs (AMD EPYC)."]}